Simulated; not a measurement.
{"formula": "Fe2IrAl", "space_group": "F-43m", "property": "Mössbauer parameters", "of": {"nucleus": "193Ir"}, "method": {"name": "r²SCAN", "program": "dft", "known_error": "In our tests its isomer shifts missed 7 measured ones by 0.12 mm/s on average, of a range of 2.5, but none was in an alloy."}, "notes": ["The parameters are for atoms at rest. They are calculated with harder PAW data than usual. Velocities are for the γ ray of 73 keV.", "The hyperfine field rests on the calculated magnetic order, leaves out its orbital and dipolar parts, which can be as large, and isn't given as a value. It has hardly been tested at this nucleus, and may be several times off.", "The isomer shift is against Ir metal, from the density at the nucleus by a straight line that is fitted to the measured shifts of 7 sites. So few sites make the known error itself unsure, and five of them are complex ions, which we calculated in salts of our own choice.", "The values leave out spin–orbit coupling.", "The remaining notes are on the crystal's structure and ground state.", "r²SCAN puts the magnetic metals Cr, Fe and Co too low in energy beside many of their compounds, so one that has been made can seem unstable, most of all where that element is among its competing phases.", "r²SCAN can give a metal moments that are too large, or that the real one lacks, and can choose the wrong order."], "structure": {"cell": {"a": 5.894}, "sites": [["Fe", "4a", 0, 0, 0], ["Fe", "4c", 0.25, 0.25, 0.25], ["Ir", "4b", 0.5, 0.5, 0.5], ["Al", "4d", 0.75, 0.75, 0.75]], "relaxed_in": "r²SCAN", "starting_structure": "a calculated one from the Open Quantum Materials Database"}, "values": {"sites": {"Ir": {"isomer_shift_mm_per_s": 0.53, "quadrupole_splitting_mm_per_s": 0, "contact_hyperfine_field_T": null}}}, "ground_state": {"method": "r²SCAN", "program": "dft", "energy_above_hull_meV_per_atom": 93, "magnetic_order": "ferromagnetic"}, "notes_on_the_results": {"notes": ["At Ir the calculation gives a contact hyperfine field of −106.9 T, counted as positive along the crystal's net spin moment.", "By Löwdin's projections, Ir's d orbitals hold 8.19 electrons. These counts move charge from anions to cations, so they compare only between sites with like neighbours, and to about 0.03 electron."]}, "run_times": {"this_property": ["r²SCAN single point with electric field gradients (4 atoms, 27×27×27 k-mesh, spin-polarised, 800 eV cutoff): 89 s on 16 vCPUs (Intel Xeon).", "r²SCAN single point with electric field gradients (4 atoms, 20×20×20 k-mesh, spin-polarised, 800 eV cutoff): 3.8 min on 4 vCPUs (Intel Xeon).", "r²SCAN single point (4 atoms, 16×16×16 k-mesh, spin-polarised): 19 s on 4 vCPUs (AMD EPYC).", "Together these used 40 vCPU-minutes."]}}